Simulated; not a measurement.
{"formula": "Ba6Ca7", "space_group": "R-3m", "property": "plasma frequency and Fermi velocity", "method": {"name": "r²SCAN", "program": "The DFT code and BoltzTraP2 26.3.1", "known_error": "In our tests on 28 metals, its plasma frequencies missed the measured ones by 13% in the median and were mostly too high, most of all in the magnets Fe and FeSn, at 1.7 and 2.6 times the measured."}, "notes": ["BoltzTraP2 interpolated the bands from 98 irreducible k-points. The sums over the Fermi surface are at 300 K, without spin–orbit coupling. The plasma frequency is Drude's, unscreened. All electrons are taken to have one mean free path λ, which isn't calculated. Correlations that make electrons heavier are left out.", "These are the figures of the magnetic order that is given, and can change much with that order."], "caution": "The crystal's structure or ground state is in some doubt; see the notes after the results.", "structure": {"cell": {"a": 7.739, "c": 41.952}, "sites": [["Ba", "6c", 0, 0, 0.1678], ["Ba", "6c", 0, 0, 0.3495], ["Ba", "6c", 0, 0, 0.452], ["Ca", "3a", 0, 0, 0], ["Ca", "18h", 0.1668, 0.8332, 0.7417]], "relaxed_in": "r²SCAN", "starting_structure": "a calculated one from the Alexandria database"}, "values": {"plasma_frequency_eV": 0.98, "rms_fermi_velocity_1e5_m_per_s": 1.76, "resistivity_times_mean_free_path_1e-16_ohm_m2": 94.8, "lowest_plasma_frequency_eV": 0.76, "highest_plasma_frequency_eV": 1.08, "resistivity_times_mean_free_path_along_best_axis_1e-16_ohm_m2": 80.4, "resistivity_times_mean_free_path_along_worst_axis_1e-16_ohm_m2": 147}, "ground_state": {"method": "r²SCAN", "program": "dft", "energy_above_hull_meV_per_atom": 0, "magnetic_order": "ferromagnetic", "kind_of_order_is_decided_in_this_method": false}, "notes_on_the_results": {"notes": ["The plasma frequency is 1.08 eV in the ab plane and 0.76 along c, with a root mean square of 0.98.", "The resistivity times λ is 80.4 × 10⁻¹⁶ Ω m² in the ab plane and 147 along c, with a harmonic mean of 94.8.", "The mean plasma frequency is 0.66 eV for the majority spin and 0.72 eV for the minority spin, which add in squares. In these sums the two spins have 0.38 and 0.29 states per eV and atom, with root-mean-square velocities of 1.58 and 1.96 × 10⁵ m/s. With one relaxation time, the current's spin polarisation is 8%, in favour of the minority spin.", "The remaining notes are on the crystal's structure and ground state.", "The magnetic order is undecided, since no other order was obtained on this structure. DFT often gives a metal weak moments that the real one lacks, so this one's may not be real.", "A distortion to a lower symmetry shifts atoms by up to 0.09 Å, which is averaged out in the structure that is given."]}, "run_times": {"this_property": ["r²SCAN single point with band energies, 5 runs (13 atoms, 196 k-points, spin-polarised): from 2.0 min (bands at 42 k-points) to 4.2 min (bands at 320 k-points) on 16 vCPUs (AMD EPYC), summing to 16 min.", "BoltzTraP2, band interpolation and Boltzmann transport, 3 runs (13 atoms, 24 bands): from 2 s (42 irreducible k-points) to 3 s (98 irreducible k-points) on 4 vCPUs (AMD EPYC), summing to 8 s.", "Together these used 4.3 vCPU-hours."]}}